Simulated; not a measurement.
{"formula": "BaFe(BO3)2", "space_group": "P-1", "property": "phonon spectrum", "method": {"name": "harmonic phonons by finite displacements in r²SCAN+U", "program": "The DFT code for the forces and phonopy 4.13 for the interpolation, with our own scripts for the force constants and sums", "known_error": "In our tests of r²SCAN on magnetic insulators, mostly with a U, the highest optical frequency at Γ, without any longitudinal shift, was typically 1% from the measured one and at worst 35% (17 crystals), and the entropy, which lacks the spins' part, up to 22% too low (4)."}, "notes": ["The force constants are from frozen waves at 8 distinct wavevectors, on a superlattice that is at least 9 Å across.", "The LO–TO splitting is from Born charges and ε∞ found by perturbation theory with PBEsol+U, on the crystal as relaxed in PBEsol+U, with a U of 3.5 eV on Fe, so the longitudinal modes and the highest frequency are less sure than the rest.", "The optical frequencies at Γ are without the shift of the longitudinal modes.", "The sums over the modes are given whether or not the crystal survives to each temperature, and leave out anharmonicity, thermal expansion and the spins' part.", "An instability between the calculated wavevectors could be missed, as could a weak one to a uniform strain.", "The Debye temperature is that of a Debye spectrum with the same mean frequency, and can lie far from the usual one, which rests on the sound waves.", "The dispersion's lines are in the reciprocal axes of the conventional cell, and run from Γ up to the wave that doubles the primitive cell. A point with * is interpolated, which is least sure for the lowest branches, and can make a real mode imaginary. At ζ = 0 the longitudinal modes have their shift for that direction. On a superlattice under 10 Å across, a low mode with * can be off by half or more, as one was in our test of HfVGe. Here the interpolation may well make the lowest modes too soft.", "Wavevectors q are in the reciprocal axes of the conventional cell.", "The remaining notes are on the crystal's structure and ground state.", "In our tests on oxides, the gap in r²SCAN with a U missed measured ones by 0.5 eV on average, and was about as often too wide as too narrow.", "r²SCAN+U can choose the wrong magnetic order, or give one to a crystal that really has none."], "caution": "Some of these results are doubtful; see the notes after them.", "structure": {"cell": {"a": 4.835, "b": 4.971, "c": 6.354, "alpha": 91.69, "beta": 111.01, "gamma": 118.51}, "sites": [["Ba", "1a", 0, 0, 0], ["Fe", "1g", 0, 0.5, 0.5], ["B", "2i", 0.4562, 0.2353, 0.6834], ["O", "2i", 0.227, 0.3185, 0.6993], ["O", "2i", 0.2356, 0.5265, 0.3121], ["O", "2i", 0.3978, 0.9462, 0.7082]], "relaxed_in": "r²SCAN+U (U = 2.5 eV on Fe)", "starting_structure": "a calculated one from the Alexandria database"}, "values": {"has_imaginary_modes": false, "highest_frequency_cm-1": 1348, "optical_frequencies_at_gamma_cm-1": [99, 104, 110, 139, 166, 217, 230, 240, 267, 273, 295, 324, 370, 378, 417, 565, 578, 583, 604, 708, 734, 927, 948, 1110, 1122, 1253, 1264], "highest_longitudinal_frequency_at_gamma_cm-1": 1348, "frequencies_at_zone_boundary_cm-1": {"q = (1/2, 0, 1/2)": [55, 72, 84, 94, 145, 165, 190, 209, 233, 240, 241, 290, 291, 324, 341, 362, 379, 404, 538, 559, 568, 630, 715, 724, 925, 936, 1145, 1163, 1268, 1313], "q = (0, 0, 1/2)": [56, 67, 75, 78, 119, 121, 134, 156, 211, 240, 251, 273, 278, 292, 306, 369, 390, 436, 563, 579, 581, 610, 725, 736, 928, 948, 1110, 1123, 1257, 1260], "q = (1/2, 1/2, 1/2)": [56, 73, 92, 100, 136, 154, 199, 203, 223, 243, 270, 275, 292, 307, 339, 363, 365, 403, 532, 557, 579, 606, 718, 722, 928, 938, 1144, 1173, 1265, 1279], "q = (1/2, 1/2, 0)": [59, 76, 83, 92, 150, 154, 194, 206, 234, 236, 272, 275, 287, 302, 322, 363, 371, 413, 529, 567, 568, 613, 716, 722, 928, 938, 1143, 1172, 1266, 1280], "q = (1/2, 0, 0)": [62, 72, 91, 100, 125, 166, 181, 216, 232, 232, 243, 289, 313, 328, 332, 363, 378, 401, 542, 557, 582, 611, 717, 724, 925, 935, 1140, 1171, 1272, 1310], "q = (0, 1/2, 1/2)": [62, 69, 85, 93, 166, 166, 181, 191, 200, 214, 224, 295, 302, 311, 318, 373, 390, 432, 563, 564, 584, 604, 717, 727, 911, 933, 1100, 1130, 1268, 1316], "q = (0, 1/2, 0)": [65, 73, 90, 99, 160, 164, 189, 195, 203, 212, 239, 283, 290, 302, 325, 382, 383, 431, 559, 575, 577, 603, 719, 724, 911, 933, 1102, 1128, 1277, 1314]}, "dispersion_cm-1": {"(ζ, 0, 0)": {"ζ = 0": [0, 0, 0, 101, 110, 114, 139, 166, 217, 231, 245, 267, 285, 295, 324, 370, 406, 454, 565, 578, 583, 604, 711, 734, 927, 949, 1110, 1188, 1264, 1299], "ζ = 1/4*": [50, 65, 69, 94, 117, 150, 156, 198, 218, 240, 242, 257, 297, 322, 325, 365, 391, 435, 557, 562, 593, 601, 713, 729, 932, 936, 1126, 1179, 1267, 1307], "ζ = 1/2": [62, 72, 91, 100, 125, 166, 181, 216, 232, 232, 243, 289, 313, 328, 332, 363, 378, 401, 542, 557, 582, 611, 717, 724, 925, 935, 1140, 1171, 1272, 1310]}, "(0, ζ, 0)": {"ζ = 0": [0, 0, 0, 99, 107, 114, 139, 166, 217, 236, 243, 268, 295, 324, 338, 370, 386, 437, 565, 578, 583, 605, 711, 734, 927, 948, 1110, 1122, 1264, 1335], "ζ = 1/4*": [33, 56, 91, 98, 114, 150, 178, 179, 201, 227, 244, 272, 300, 306, 326, 374, 391, 432, 557, 578, 581, 607, 714, 730, 915, 944, 1106, 1126, 1268, 1328], "ζ = 1/2": [65, 73, 90, 99, 160, 164, 189, 195, 203, 212, 239, 283, 290, 302, 325, 382, 383, 431, 559, 575, 577, 603, 719, 724, 911, 933, 1102, 1128, 1277, 1314]}, "(0, 0, ζ)": {"ζ = 0": [0, 0, 0, 99, 107, 139, 153, 166, 217, 230, 240, 268, 293, 295, 324, 370, 382, 442, 565, 578, 583, 604, 728, 734, 927, 948, 1110, 1122, 1254, 1264], "ζ = 1/4*": [35, 38, 67, 90, 98, 135, 148, 160, 214, 236, 245, 270, 284, 296, 315, 370, 386, 439, 564, 579, 581, 607, 726, 735, 927, 948, 1110, 1123, 1255, 1262], "ζ = 1/2": [56, 67, 75, 78, 119, 121, 134, 156, 211, 240, 251, 273, 278, 292, 306, 369, 390, 436, 563, 579, 581, 610, 725, 736, 928, 948, 1110, 1123, 1257, 1260]}}, "density_of_states": {"bin_width_cm-1": 100, "percent_of_modes": [12, 13, 18, 13, 4, 11, 3, 7, 0, 7, 0, 7, 5, 1]}, "mean_frequency_cm-1": 483, "mean_frequency_by_element_cm-1": {"Ba": 90, "Fe": 273, "B": 851, "O": 461}, "debye_temperature_of_the_mean_frequency_K": 927, "widest_gap_cm-1": 174, "branch_groups": [{"branches": 18, "range_cm-1": [0, 466], "kinetic_energy_percent": {"O": 61, "Ba": 17, "Fe": 16}}, {"branches": 4, "range_cm-1": [529, 630], "kinetic_energy_percent": {"O": 86, "B": 10}}, {"branches": 2, "range_cm-1": [709, 736], "kinetic_energy_percent": {"B": 72, "O": 27}}, {"branches": 2, "range_cm-1": [910, 950], "kinetic_energy_percent": {"O": 98}}, {"branches": 2, "range_cm-1": [1100, 1222], "kinetic_energy_percent": {"B": 73, "O": 27}}, {"branches": 2, "range_cm-1": [1253, 1348], "kinetic_energy_percent": {"B": 70, "O": 29}}], "zero_point_energy_meV_per_atom": 89.8, "vibrational_free_energy_meV_per_atom": {"50 K": 90, "100 K": 88, "200 K": 79, "298 K": 63, "600 K": -17, "1000 K": -174}, "vibrational_entropy_J_per_K_mol_atoms": {"50 K": 1.7, "100 K": 5.3, "200 K": 12.3, "298 K": 18.3, "600 K": 31.7, "1000 K": 43.3}, "isochoric_heat_capacity_J_per_K_mol_atoms": {"50 K": 3.2, "100 K": 7.4, "200 K": 13.1, "298 K": 16.5, "600 K": 21.5, "1000 K": 23.5}, "isochoric_specific_heat_at_298_K_J_per_g_K": 0.532, "mean_on_site_force_constant_N_per_m": {"Ba": 85, "Fe": 313, "B": 555, "O": 292}, "rms_displacement_along_one_axis_at_298_K_Å": null, "rms_displacement_along_one_axis_at_0_K_Å": null, "rms_displacement_by_axis_at_298_K_Å": null}, "ground_state": {"method": "r²SCAN+U", "program": "dft", "energy_above_hull_meV_per_atom": 85, "magnetic_order": "antiferromagnetic", "kind_of_order_is_decided_in_this_method": false}, "notes_on_the_results": {"notes": ["No mode is imaginary at the wavevectors that were calculated. Between them the interpolation dips to 12i cm⁻¹ in a few modes, which is probably its own error.", "The zone's boundary is listed only where a wave doubles the cell. The softest mode there has 72% of its kinetic energy on Ba and 26% on O. Ba moves furthest.", "The displacements are unsettled and may be far off, and the sums at 50 to 200 K are less sure than the rest, since they rest on the longest waves, which the interpolation makes too soft.", "The forces are those of its calculated antiferromagnetic order at 0 K.", "The remaining notes are on the crystal's structure and ground state.", "The crystal's relaxation began in space group R-3 with 10 atoms in the primitive cell, and didn't keep that symmetry.", "The magnetic order is undecided, since the states that were compared may fill their orbitals differently.", "Against the structure on which the magnetic orders were first compared, the lowest one's relaxation strains the crystal by up to 3.3% and shifts atoms by up to 0.12 Å."]}, "run_times": {"this_property": ["r²SCAN+U single point, 153 runs (spin-polarised): from 33 s (20 atoms, 240 k-points) to 2.8 min (40 atoms, 120 k-points) on 16 vCPUs (AMD EPYC), summing to 3.6 h.", "PBEsol+U single point, 4 runs (20 atoms, spin-polarised): from 9 s (24 k-points, light settings) to 20 s (48 k-points) on 4 vCPUs (AMD EPYC), summing to 56 s.", "PBEsol+U single point, 2 runs (20 atoms, spin-polarised): 22 s (192 k-points) and 22 s (160 k-points) on 16 vCPUs (AMD EPYC).", "PBEsol+U search for the lowest filling of the orbitals, 2 runs (20 atoms, 18 k-points, spin-polarised, light settings): 11 to 13 s each on 4 vCPUs (AMD EPYC).", "PBEsol+U relaxation (20 atoms, 72 k-points, spin-polarised, 10 steps): 24 s on 16 vCPUs (AMD EPYC).", "PBEsol+U single point with band energies, 2 runs (20 atoms, 160 k-points, spin-polarised): 22 s (bands at 52 k-points) and 31 s (bands at 288 k-points) on 16 vCPUs (AMD EPYC).", "PBEsol+U DFPT permittivity and Born charges with their ground state (20 atoms, 160 k-points, further k-points of its own for the field's response, spin-polarised): 89 s on 16 vCPUs (AMD EPYC).", "phonopy, phonon spectrum and thermal properties from given force constants (10 atoms): 6 s on 4 vCPUs (AMD EPYC).", "phonopy, phonon density of states from given force constants (10 atoms): 4 s on 4 vCPUs (AMD EPYC).", "phonopy, phonon dispersion from given force constants (10 atoms): 2 s on 4 vCPUs (AMD EPYC).", "Together these used 59 vCPU-hours."]}}